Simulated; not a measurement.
{"formula": "NiV2Te4", "space_group": "C2/m", "property": "magnetic ground state among collinear orders", "method": {"name": "r²SCAN", "program": "dft", "known_error": "On metals of V to Ni other than oxides and halides in our tests, it told rightly whether a magnet has a net moment or is an antiferromagnet in 82 of 96, made strong magnets' net moments 14% too large on average, and gave moments to 13 of 22 that have no magnetic order. Its competing phases and elements may have used any of our builds. Put on one zero, their energies agreed within 0.13 meV per atom in nine of ten, but about one magnetic run in fifty ended in another state."}, "notes": ["The moments are spins alone, and a site's is that within a sphere whose radius is about 0.4 of its atom's shortest bond.", "A label such as Te1 counts that element's sites, in the structure's order.", "The values with spin–orbit coupling rest on a further run, with no atom moved and the spins started along c. All the others leave it out.", "Plain r²SCAN's moments in the antiferromagnetic metals that we tested were about right where the measured ones are large, but 1 to 2 μB too high where those are about 2 μB or less. Plain r²SCAN also gives moments, small or large, to many metals that have no magnetic order."], "caution": "Some of these results are doubtful; see the notes after them.", "values": {"magnetic_order": "antiferromagnetic", "kind_of_order_is_decided_in_this_method": false, "net_moment_μB_per_formula_unit": 0.0, "site_moments_μB": {"Ni": [1.0, -1.0], "V": [2.06, -2.06], "Te1": [0.13, -0.13, 0.09, -0.09], "Te2": [0.13, -0.13, 0.02, -0.02]}, "with_spin_orbit": {"sizes_of_spin_moments_μB": {"Ni": 0.99, "V": 2.07}}, "without_it_on_the_same_k_points": {"sizes_of_spin_moments_μB": {"Ni": 1.0, "V": 2.06}}, "list_of_orders": [{"order": "the ground state's order (spins opposed in half of the Ni–V pairs at 3.16 Å, none of the V–V pairs at 3.40 Å and none at 4.40 Å)", "energy_meV_per_magnetic_atom": -1.3}, {"order": "parallel spins", "energy_meV_per_magnetic_atom": 0}, {"order": "spins opposed in none of the Ni–V pairs at 3.16 Å, none of the V–V pairs at 3.40 Å and all at 4.40 Å", "energy_meV_per_magnetic_atom": 16.4}, {"order": "Ni opposed to V (spins opposed in all of the Ni–V pairs at 3.16 Å, none of the V–V pairs at 3.40 Å and none at 4.40 Å)", "energy_meV_per_magnetic_atom": 24}]}, "structure": {"cell": {"a": 13.9, "b": 3.936, "c": 6.697, "beta": 117.46}, "sites": [["Ni", "2a", 0, 0, 0], ["V", "4i", 0.2569, 0, 0.2994], ["Te", "4i", 0.108, 0, 0.444], ["Te", "4i", 0.3646, 0, 0.0226]], "relaxed_in": "r²SCAN", "starting_structure": "a calculated one from the Alexandria database"}, "ground_state": {"method": "r²SCAN", "program": "dft", "energy_above_hull_meV_per_atom": 52}, "notes_on_the_results": {"notes": ["By their coarse meshes of k-points, the list's energies can be several meV off.", "The magnetic order is undecided, since the lowest states are too close to rank with confidence. One of them has a net moment of 5.5 μB per formula unit, and the values are for another. Spins are opposed in half of the Ni–V pairs at 3.19 Å and in none of the V–V pairs at 3.41 Å. The spins form (100) layers 3.1 Å apart, two up and two down.", "This is the lowest state found from 21 collinear starts. The list's distances and energies, per Ni or V atom, are from rougher runs with fewer k-points, on the structure relaxed from parallel spins. With the two compared states relaxed and with the full k-points, this state lies 3.8 meV per Ni or V atom below parallel spins. The list leaves out further states, from +25 up.", "In its magnetic order, a distortion shifts atoms by up to 0.03 Å, which is averaged out in the structure that is given. Before that averaging, Ni has 6 Te at 2.63 to 2.80 Å; half of V has 6 Te at 2.67 to 2.85 Å and half has 6 Te at 2.64 to 2.89 Å."]}}